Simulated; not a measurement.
{"formula": "CuBe2GaTe4", "space_group": "I-42m", "property": "vacancy", "of": {"defect": "Te vacancy", "charge": 0}, "method": {"name": "r²SCAN+rVV10 supercell, relaxed in a fixed cell", "program": "dft", "known_error": "In 25 pure metals the vacancy's energy was 0.3 eV from the measured one on average and up to 1.1 eV off, and five vacancies other than O's in compounds with a gap were 0.2 to 1.1 eV too low; no alloy or metallic compound was checked, and of magnetic compounds only two oxides, whose O vacancies were 0.3 and 0.9 eV too high."}, "notes": ["It is in a supercell of 64 atoms that repeats every 11.6 Å.", "In the compound the chemical potential of Te is at most its element's, and wherever it is lower, the vacancy costs less by as much.", "Only the neutral defect was calculated, though in a crystal with a gap a charged one may cost less.", "The values leave out spin–orbit coupling.", "The remaining notes are on the crystal's structure and ground state.", "r²SCAN+rVV10 puts Cu's and Ag's filled d levels too high, so such a compound's gap is typically 0.6 to 1.1 eV too narrow, and can close.", "With spin–orbit coupling a gap in r²SCAN+rVV10 is usually too narrow, so it needn't be nearer the real one than the gap without."], "structure": {"cell": {"a": 5.818, "c": 11.63}, "sites": [["Cu", "2a", 0, 0, 0], ["Be", "4d", 0, 0.5, 0.25], ["Ga", "2b", 0, 0, 0.5], ["Te", "8i", 0.2443, 0.2443, 0.1332]], "relaxed_in": "r²SCAN+rVV10", "starting_structure": "a calculated one, made by putting other elements into a structure from the Materials Project or the Crystallography Open Database and relaxing it with the learned potential PET-OMat"}, "values": {"formation_energy_with_its_atom_put_in_its_element_eV": 3.07, "the_same_with_no_atom_moved_eV": 4.33, "element_as": "trigonal Te (space group P3_121)", "change_of_net_moment_muB": 0.0}, "ground_state": {"method": "r²SCAN+rVV10", "program": "dft", "energy_above_hull_meV_per_atom": 18, "magnetic_order": "none"}, "notes_on_the_results": {"notes": ["Relaxing moves the nearest atoms: 2 Be by 0.50 Å outwards; 1 Cu by 0.53 Å inwards; 1 Ga by 0.83 Å inwards. The only distance that shortens by 0.4 Å or more, to under 3.6 Å, is Cu–Ga, from 4.11 to 2.52 Å.", "The crystal's gap in r²SCAN+rVV10 is 1.06 eV, and the vacancy leaves no level deep in it, and no free electrons or holes. Its filled levels lie in the valence band or near it, so any electrons that it frees lie that low, which doesn't rule out a deep donor.", "A learned potential (PET-OMat) gave DFT its first guess. It also pushed the atoms around this vacancy to look for other minima, and the lowest that it reached in that way led DFT to the same energy as another starting structure. From the undistorted crystal, DFT reached the same energy."]}, "run_times": {"this_property": ["The learned potential PET-OMat, relaxations of a supercell with a vacancy (63 atoms, 1 defect position): 30 s on 16 vCPUs (Intel Xeon).", "r²SCAN+rVV10 relaxation in a fixed cell, 4 runs (9 k-points): from 55 s (63 atoms, 6 steps) to 2.1 min (63 atoms, 12 steps) on 16 vCPUs (AMD EPYC), summing to 5.8 min.", "r²SCAN+rVV10 single point, 8 runs (63 atoms): from 23 s (9 k-points) to 73 s (9 k-points, spin-polarised) on 16 vCPUs (AMD EPYC), summing to 7.0 min.", "r²SCAN+rVV10 single point, 2 runs (8 atoms): 8 s (72 k-points) and 10 s (128 k-points) on 4 vCPUs (AMD EPYC).", "Together these used 3.6 vCPU-hours.", "Its runs, timed or not, include those on the perfect crystal, but not any shared ones behind its element's energy."]}}